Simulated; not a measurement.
{"formula": "C4H5CoN9", "space_group": "P2_1/c", "property": "band gap and magnetic moments under pressure", "method": {"name": "r²SCAN+rVV10, from cells of slightly less and more volume with the shape and atoms relaxed, at 0 K", "program": "dft", "known_error": "In our tests of r²SCAN on nine mostly stiff crystals without moments, the gap's dE/d ln V was on average 1.0 eV from the measured one and its dE/dP 7 meV per GPa, though a soft crystal's error per GPa can be many times that, and those tests say nothing of a magnet's slopes."}, "notes": ["The remaining notes are on the crystal's structure and ground state.", "r²SCAN makes azides too stable beside N₂. So an azide can seem stable though the real one would release energy by giving off N₂.", "Without a U, the gap in r²SCAN+rVV10 of a compound with moments on an open d shell can be several times too narrow.", "r²SCAN+rVV10 can choose the wrong magnetic order, or give one to a crystal that really has none."], "caution": "Some of these results are doubtful; see the notes after them.", "structure": {"cell": {"a": 7.238, "b": 14.03, "c": 9.949, "beta": 129.41}, "sites": [["Co", "4e", 0.1478, 0.0742, 0.4809], ["C", "4e", 0.0335, 0.7406, 0.4672], ["C", "4e", 0.0368, 0.6679, 0.3693], ["C", "4e", 0.2442, 0.247, 0.8778], ["C", "4e", 0.2485, 0.1779, 0.7825], ["N", "4e", 0.1028, 0.1758, 0.3051], ["N", "4e", 0.1083, 0.1846, 0.6079], ["N", "4e", 0.1778, 0.5913, 0.4496], ["N", "4e", 0.2035, 0.5313, 0.1617], ["N", "4e", 0.199, 0.5388, 0.8665], ["N", "4e", 0.3416, 0.5667, 0.8567], ["N", "4e", 0.3722, 0.5825, 0.2184], ["N", "4e", 0.4618, 0.1282, 0.2265], ["N", "4e", 0.478, 0.5991, 0.8409], ["H", "4e", 0.1472, 0.734, 0.6075], ["H", "4e", 0.1595, 0.5358, 0.3773], ["H", "4e", 0.2783, 0.5846, 0.5805], ["H", "4e", 0.3566, 0.2412, 1.0178], ["H", "4e", 0.3623, 0.1162, 0.8435]], "relaxed_in": "r²SCAN+rVV10", "starting_structure": "a measured one from the Crystallography Open Database"}, "values": {"gap_slope_with_pressure_meV_per_GPa": -39.6, "gap_slope_with_log_volume_eV": 0.97, "least_direct_gap_slope_with_log_volume_eV": 0.94, "log_moment_slope_with_log_volume": -0.05, "hydrostatic_bulk_modulus_GPa": 24.5}, "ground_state": {"method": "r²SCAN+rVV10", "program": "dft", "energy_above_hull_meV_per_atom": 290, "band_gap_eV": 1.46, "magnetic_order": "antiferromagnetic"}, "notes_on_the_results": {"notes": ["With 2% less and more volume (steps of 0.02 in ln V), and the shape and atoms relaxed, in the same magnetic order, the pressure changes by +0.53 and −0.46 GPa, which is a bulk modulus of 24.5 GPa. Each 1% of volume changes a by 0.29%, b by 0.30% and c by 0.02%, and the angles too.", "The r²SCAN+rVV10 gap changes by −23 meV when squeezed and by +16 meV when stretched, so dE/d ln V is 0.97 eV and dE/dP is −39.6 meV per GPa.", "The least direct gap changes by −23 meV when squeezed and by +15 meV when stretched, so its dE/d ln V is 0.94 eV and its dE/dP is −38.4 meV per GPa. The two sides differ, so that slope is rough.", "The integral of the spin density's size, which is 0.17 μB per atom, changes by +0.09% when squeezed and by −0.13% when stretched, so d ln m/d ln V is −0.05.", "A slope of under 1 eV in the volume is within the method's error, so even its sign is unsure.", "The remaining notes are on the crystal's structure and ground state.", "Its volume ends 5% smaller than in the measured structure from which it began."]}, "run_times": {"this_property": ["r²SCAN+rVV10 relaxation in a fixed cell, 9 runs (152 atoms, 36 k-points, spin-polarised): from 7.6 min (7 steps) to 34 min (11 steps) on 16 vCPUs, summing to 2.7 h.", "r²SCAN+rVV10 single point with band energies, 3 runs (152 atoms, 36 k-points, spin-polarised): from 2.1 min (bands at 29 k-points) to 6.8 min (bands at 17 k-points) on 16 vCPUs, summing to 13 min.", "Together these used 46 vCPU-hours."]}}